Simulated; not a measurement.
{"guest": "C", "face": "TiSi(210)", "about": "C in place of Si, from the face inwards. That bears on whether it gathers at the face of a growing film of TiSi, or is buried in it. The face was cut from the crystal with a = 6.52, b = 3.63, c = 4.99 Å, with Si and Ti outermost.", "method": "Plane-wave PAW DFT in VASP 6.6.1, with its usual datasets at 450 eV. rev-vdW-DF2 made the structures, from the proposals of the learned potential PET-MAD. RPBE, BEEF-vdW and r²SCAN+rVV10 are single points on those, with all lengths scaled to each one's own lattice. The face is an ideal one, in a small cell with no other defect, and energies are electronic unless they say otherwise. The slab is Ti40Si40, 10.6 Å thick with its lowest 24 atoms held, in a cell of 0.97 nm² by 24 Å. Its k-mesh is 2×2 shifted for structures and 3×4 shifted for energies, which are extrapolated from a Gaussian smearing of 0.2 eV, and have a dipole correction. The slab's runs have no spin, and each state was tested for a magnet from one start in rev-vdW-DF2. Against rev-vdW-DF2's, lengths are +1.0% in RPBE, +0.1% in BEEF-vdW, -0.2% in r²SCAN+rVV10. The guest is counted from CH4 less 2 H2, in the gas, and the atom that it replaces from solid Si, which needn't be in equilibrium with this compound.", "search": "One Si atom was replaced in each of 4 of its planes. At each site, PET-MAD relaxed 32 starts up to 1.5 Å off the site, and DFT the lowest one or two that stayed within 2.4 Å of it and left the other atoms on theirs. Any structure in which whole planes of the film had slid was set aside, even if lower, since these values are for the unfaulted film. The guest may be lower between the atoms, on top of the face, or where a neighbour has filled the site, none of which is sought here, and nor is any barrier.", "known_errors": ["Our check against measurements, mostly quoted ones, had only lone atoms in pure metals, with no halogen and only two on a lattice site. It added the interstitials' zero-point energies. For the deepest H's energy against the enthalpy of solution in the bulk, in 14 cases (H), rev-vdW-DF2 was off by a mean 0.11 eV (24% of their mean size), and by 21% in the changes between them, which met our mark. The first figure is 42% in RPBE, 52% in BEEF-vdW and 23% in r²SCAN+rVV10. For the face's state against the deepest, beside the enthalpy of segregation, in 15 cases (C, S, Si and H), rev-vdW-DF2 was off by a mean 0.29 eV (23% of their mean size), and by 56% in the changes between them, which missed our mark. The first figure is 25% in RPBE, 25% in BEEF-vdW and 30% in r²SCAN+rVV10. Those on a lattice site were off by 0.70 eV (50%) and 0.75 eV (79%), against measurements that we had marked beforehand as weak.", "In random samples, the differences between a case's states and tops moved by a mean 0.01 eV (1% of their mean size) and at most 0.10 eV, in 174 cases, with two more k-points each way in rev-vdW-DF2. Lone atoms' formation energies then moved by a mean 0.01 eV (1% of their mean size) and at most 0.14 eV, in 171 cases. The Bader charges' grid wasn't tested.", "Our DFT code, a second code with its own datasets, differed on the energies between states and tops by a mean 0.02 eV (1% of their mean size) and at most 0.14 eV, in 122 cases, and in r²SCAN+rVV10 by a mean 0.02 eV (1% of their mean size) and at most 0.15 eV, in 122 cases. It didn't repeat the formation energies.", "On lattice sites, a larger slab moved those differences in rev-vdW-DF2 by a mean 0.11 eV (13% of their mean size) and at most 0.53 eV, in 18 cases, and the formation energies by a mean 0.09 eV (5% of their mean size) and at most 0.59 eV, in 20 cases.", "Between the atoms, a larger slab moved those differences in rev-vdW-DF2 by a mean 0.08 eV (4% of their mean size) and at most 0.37 eV, in 9 cases, and the formation energies by a mean 0.05 eV (4% of their mean size) and at most 0.20 eV, in 9 cases.", "With three times the starts, on the same potential, 1 of 119 states and 1 of 15 tops were new or over 0.05 eV lower."], "sites": [{"site_under_the_outermost_atoms_Å": 0.0, "the_guest_lies": "in the site", "formation_energy_eV": {"rev-vdW-DF2": 2.38, "RPBE": 2.85, "BEEF-vdW": 2.52, "r²SCAN+rVV10": 2.65, "range": "0.47 eV, 18% of their mean size", "signs": "agree"}, "energy_over_that_at_5.0_Å_eV": {"rev-vdW-DF2": -0.44, "RPBE": -0.49, "BEEF-vdW": -0.52, "r²SCAN+rVV10": -0.5, "range": "0.08 eV, 16% of their mean size", "signs": "agree"}, "in_rev-vdW-DF2": {"move_off_the_site_Å": 0.51, "height_over_the_clean_face's_outermost_atoms_Å": -0.5, "nearest_neighbours_Å": {"Si": [2.05], "Ti": [2.17, 2.25, 2.3, 2.41]}, "bader_charge_e": -1.82, "largest_move_of_a_film_atom_Å": 0.35, "it_and_its_neighbours_Å": "C 0.00 0.00 -0.50; Si 0.78 1.89 -0.64; Ti 0.00 0.10 -2.66; Ti -2.07 -0.90 -0.46; Ti 0.52 -2.22 -0.86; Ti 2.41 -0.03 -0.44"}}, {"site_under_the_outermost_atoms_Å": 0.7, "the_guest_lies": "in the site", "formation_energy_eV": {"rev-vdW-DF2": 3.02, "RPBE": 3.57, "BEEF-vdW": 3.2, "r²SCAN+rVV10": 3.39, "range": "0.55 eV, 17% of their mean size", "signs": "agree"}, "energy_over_that_at_5.0_Å_eV": {"rev-vdW-DF2": 0.21, "RPBE": 0.23, "BEEF-vdW": 0.16, "r²SCAN+rVV10": 0.24, "range": "0.08 eV, 38% of their mean size", "signs": "agree"}, "in_rev-vdW-DF2": {"move_off_the_site_Å": 0.57, "height_over_the_clean_face's_outermost_atoms_Å": -1.19, "nearest_neighbours_Å": {"Si": [2.06], "Ti": [2.21, 2.26, 2.26, 2.51]}, "bader_charge_e": -1.77, "largest_move_of_a_film_atom_Å": 0.28, "it_and_its_neighbours_Å": "C 0.00 0.00 -1.19; Si -0.03 1.54 -2.56; Ti 1.23 -1.71 -0.53; Ti 1.93 1.13 -0.89; Ti 0.62 -0.91 -3.16; Ti -1.66 -1.86 -0.91"}}, {"site_under_the_outermost_atoms_Å": 3.4, "the_guest_lies": "in the site", "formation_energy_eV": {"rev-vdW-DF2": 2.6, "RPBE": 3.14, "BEEF-vdW": 2.84, "r²SCAN+rVV10": 2.95, "range": "0.54 eV, 19% of their mean size", "signs": "agree"}, "energy_over_that_at_5.0_Å_eV": {"rev-vdW-DF2": -0.22, "RPBE": -0.2, "BEEF-vdW": -0.2, "r²SCAN+rVV10": -0.2, "range": "0.02 eV, 10% of their mean size", "signs": "agree"}, "in_rev-vdW-DF2": {"move_off_the_site_Å": 0.17, "height_over_the_clean_face's_outermost_atoms_Å": -3.34, "nearest_neighbours_Å": {"Ti": [2.24, 2.28, 2.3, 2.34, 2.49], "Si": [2.33, 2.43]}, "bader_charge_e": -1.65, "largest_move_of_a_film_atom_Å": 0.28, "it_and_its_neighbours_Å": "C 0.00 0.00 -3.34; Ti -0.07 -0.23 -1.11; Ti -0.61 2.12 -2.76; Ti 2.13 0.86 -3.16; Si 1.38 -1.01 -4.92; Ti -0.26 0.94 -5.46; Si -0.92 -2.15 -2.66; Ti -2.48 -0.16 -3.22"}}, {"site_under_the_outermost_atoms_Å": 5.0, "the_guest_lies": "in the site", "formation_energy_eV": {"rev-vdW-DF2": 2.81, "RPBE": 3.34, "BEEF-vdW": 3.04, "r²SCAN+rVV10": 3.15, "range": "0.53 eV, 17% of their mean size", "signs": "agree"}, "in_rev-vdW-DF2": {"move_off_the_site_Å": 0.09, "height_over_the_clean_face's_outermost_atoms_Å": -5.01, "nearest_neighbours_Å": {"Si": [2.28, 2.39], "Ti": [2.32, 2.34, 2.36, 2.37, 2.45, 2.75]}, "bader_charge_e": -1.66, "largest_move_of_a_film_atom_Å": 0.24, "it_and_its_neighbours_Å": "C 0.00 0.00 -5.01; Si -0.06 -1.68 -3.47; Ti -1.42 1.74 -5.60; Ti -2.01 -1.18 -5.18; Ti 0.19 -0.06 -7.37; Ti -0.70 0.78 -2.89; Si 2.23 -0.53 -5.72; Ti 1.52 1.91 -5.12; Ti 0.73 -2.57 -5.65"}}], "run_times": ["rev-vdW-DF2 single points on a crystal at several volumes in VASP, 2 runs (2 to 8 atoms): 395 to 549 s each on 16 vCPUs (AMD EPYC, Intel Xeon).", "RPBE single points on a crystal at several volumes in VASP, 2 runs (2 to 8 atoms): 23 to 211 s each on 16 vCPUs (AMD EPYC, Intel Xeon).", "BEEF-vdW single points on a crystal at several volumes in VASP, 2 runs (2 to 8 atoms): 395 to 566 s each on 16 vCPUs (AMD EPYC, Intel Xeon).", "r²SCAN+rVV10 single points on a crystal at several volumes in VASP, 2 runs (2 to 8 atoms): 367 to 863 s each on 16 vCPUs (AMD EPYC).", "a search with the learned potential PET-MAD, 5 runs (80 atoms): 65 to 83 s each on 16 vCPUs (AMD EPYC).", "rev-vdW-DF2 relaxation of a slab in VASP, with the learned potential PET-MAD choosing the steps, 8 runs (80 atoms): 752 to 1,620 s each on 16 vCPUs (AMD EPYC, Intel Xeon).", "rev-vdW-DF2 single point on a slab in VASP, with Bader's charges by critic2, 6 runs (80 atoms): 1,090 to 4,116 s each on 16 vCPUs (AMD EPYC).", "RPBE, BEEF-vdW and r²SCAN+rVV10 single points on a slab in VASP, 5 runs (80 atoms): 6,242 to 8,681 s each on 16 vCPUs (AMD EPYC, Intel Xeon).", "rev-vdW-DF2 test for spin in VASP, 5 runs (80 atoms): 1,394 to 2,073 s each on 16 vCPUs (AMD EPYC).", "rev-vdW-DF2 relaxation of a molecule, and its single points in four functionals, in VASP, 2 runs (2 to 5 atoms): 132 to 153 s each on 16 vCPUs (AMD EPYC)."]}